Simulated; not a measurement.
{"material": "amorphous Ga₀.₆Zn₀.₄O₁.₃ on Si", "family": "amorphous insulators on silicon, germanium and other cubic channels", "design": {"channel": "Si", "host": "Ga", "guest": "Zn", "share": 0.4, "nitrogen": 0}, "what": "one cell of amorphous Ga₀.₆Zn₀.₄O₁.₃", "formula": "Ga34Zn23O74", "method": "Quenched from the melt with the learned potential PET-MAD, which also gave the vibrations, and relaxed with its cell in r²SCAN (our DFT code). The gap with vibrations is from one snapshot, so its difference from the gap at rest is noisy. A gap is at Γ. It passes over one filled level for every 20 anions, and up to as many empty ones that are spread over fewer than ten atoms. The optical permittivity is from r²SCAN in VASP.", "check_against_measurements": {"summary": "This method failed its check, against internal photoemission from one group on 12 channels and photoemission from seven groups on silicon. Between channels, a change in the insulator's conduction edge over the channel's valence edge was 0.68 eV off (root mean square), where 0.5 was allowed and predicting no change gives 0.70. A change of insulator was 0.69 eV off for electrons, against 0.64, and 0.87 for holes, against 0.92. Without silica, both were about twice as far off as predicting no change. Against internal photoemission, the conduction edges of insulators other than silica lay 0.5 eV too low on silicon, on average, and 0.5 eV too high on germanium. Barriers for holes were 0.7 eV too high on average, and Al₂O₃'s and HfO₂'s on silicon 0.9 to 2.3 eV too high. Nine of the alloy channels weren't compared, SiGe among them. The channel's gap, which the barrier for electrons subtracts, is unchecked, as are the density, the permittivity and the bonds.", "properties": {}}, "caveats": ["By our own rule, a cell is partly crystallised if its cations' strongest Bragg peak is over half a perfect crystal's. Glassy ones have 0.15 to 0.4 of it, and some lie between.", "The hybrid's gaps of these glasses can miss those of real films by about 2 eV either way. Silica's is 9.9 eV against a measured 8.9 (Afanas'ev and Stesmans, 2000)."], "quench_ps": 15.3, "partly_crystallised": false, "density_g_cm3": 5.076, "optical_permittivity_zz": 3.616, "gap_ev": {"r2scan": 1.92, "hse06": 3.121, "dielectric_dependent_pbe0": 4.117, "dielectric_dependent_pbe0_with_vibrations": 3.897}, "cations": {"Ga": {"anions_around": 4.235, "median_bond_angstrom": 1.858}, "Zn": {"anions_around": 4.0, "median_bond_angstrom": 1.979}}, "largest_force_left_ev_angstrom": 0.02, "structure_from_learned_potential": {"lattice_angstrom": [[11.833, 0.0, 0.0], [0.0, 11.833, 0.0], [0.0, 0.0, 11.833]], "sites_fractional": [["Zn", 0.6405, 0.6094, 0.8149], ["O", 0.0718, 0.0459, 0.8161], ["Ga", 0.4978, 0.5018, 0.4531], ["Zn", 0.07, 0.0845, 0.3028], ["O", 0.9514, 0.5594, 0.232], ["O", 0.7037, 0.6388, 0.2766], ["Ga", 0.1454, 0.5154, 0.6058], ["O", 0.0727, 0.3645, 0.1447], ["O", 0.4952, 0.8212, 0.2794], ["O", 0.8835, 0.7521, 0.3631], ["Zn", 0.8437, 0.5356, 0.6336], ["Zn", 0.1017, 0.7695, 0.3583], ["Ga", 0.245, 0.0451, 0.1276], ["O", 0.3784, 0.0953, 0.0743], ["O", 0.0121, 0.5515, 0.9836], ["O", 0.443, 0.9036, 0.893], ["Ga", 0.7176, 0.7754, 0.0027], ["Ga", 0.8495, 0.6764, 0.233], ["O", 0.2256, 0.97, 0.563], ["O", 0.189, 0.2826, 0.9241], ["Zn", 0.1796, 0.3068, 0.2696], ["Zn", 0.5912, 0.5289, 0.0451], ["Ga", 0.9869, 0.502, 0.3947], ["O", 0.6249, 0.7505, 0.7283], ["Zn", 0.9509, 0.6963, 0.9259], ["Zn", 0.4746, 0.7963, 0.0121], ["Ga", 0.2212, 0.8176, 0.1244], ["O", 0.9795, 0.0749, 0.5927], ["O", 0.5843, 0.4284, 0.3445], ["O", 0.4175, 0.3381, 0.9505], ["Ga", 0.293, 0.3895, 0.8675], ["Ga", 0.5475, 0.7521, 0.5959], ["O", 0.1038, 0.608, 0.4046], ["O", 0.084, 0.808, 0.5731], ["Ga", 0.7969, 0.7934, 0.4931], ["O", 0.0515, 0.3548, 0.3727], ["O", 0.693, 0.0832, 0.5585], ["O", 0.4861, 0.0183, 0.6753], ["O", 0.9149, 0.135, 0.3505], ["Ga", 0.3814, 0.9145, 0.7458], ["O", 0.2396, 0.6375, 0.6296], ["O", 0.775, 0.0708, 0.0453], ["O", 0.2264, 0.4084, 0.5239], ["O", 0.346, 0.3102, 0.7397], ["O", 0.624, 0.4665, 0.8914], ["Zn", 0.2388, 0.6578, 0.796], ["Ga", 0.9782, 0.8658, 0.0966], ["Zn", 0.5565, 0.9982, 0.5256], ["O", 0.2003, 0.9378, 0.0247], ["O", 0.3311, 0.3133, 0.2222], ["Zn", 0.9028, 0.9173, 0.3315], ["Ga", 0.0673, 0.9613, 0.5288], ["Ga", 0.2503, 0.7894, 0.5762], ["O", 0.7199, 0.4619, 0.1336], ["Ga", 0.299, 0.0813, 0.4803], ["Ga", 0.8355, 0.1696, 0.9425], ["Zn", 0.141, 0.9107, 0.8729], ["O", 0.3241, 0.0832, 0.8071], ["O", 0.815, 0.111, 0.7925], ["Zn", 0.5619, 0.2946, 0.8985], ["O", 0.688, 0.5197, 0.6708], ["Zn", 0.8382, 0.0797, 0.4859], ["O", 0.8765, 0.9211, 0.497], ["O", 0.5478, 0.294, 0.1552], ["O", 0.8351, 0.4394, 0.384], ["Ga", 0.7644, 0.8075, 0.7719], ["Ga", 0.4563, 0.4068, 0.2397], ["O", 0.5582, 0.1149, 0.9231], ["O", 0.5429, 0.6402, 0.4898], ["O", 0.8091, 0.2438, 0.1922], ["Ga", 0.0875, 0.2545, 0.0395], ["Ga", 0.8224, 0.0882, 0.2028], ["O", 0.7375, 0.9932, 0.2916], ["Ga", 0.0613, 0.5177, 0.1282], ["Ga", 0.6932, 0.3087, 0.1145], ["O", 0.3363, 0.7331, 0.0697], ["O", 0.7278, 0.285, 0.958], ["O", 0.9025, 0.4476, 0.7858], ["O", 0.0068, 0.8425, 0.9502], ["O", 0.0396, 0.6601, 0.7805], ["Zn", 0.1142, 0.2728, 0.5079], ["Zn", 0.2428, 0.569, 0.3389], ["O", 0.7944, 0.6871, 0.8756], ["Zn", 0.3988, 0.2559, 0.0859], ["O", 0.423, 0.0021, 0.4214], ["Ga", 0.9825, 0.755, 0.6722], ["Ga", 0.7187, 0.4831, 0.29], ["O", 0.8432, 0.7025, 0.6147], ["Zn", 0.6106, 0.923, 0.2369], ["Zn", 0.5897, 0.7203, 0.3559], ["O", 0.6063, 0.8917, 0.077], ["O", 0.3804, 0.4986, 0.3561], ["Ga", 0.9432, 0.0297, 0.7373], ["O", 0.1627, 0.4645, 0.7608], ["O", 0.8994, 0.877, 0.7337], ["Ga", 0.4137, 0.0518, 0.9319], ["Ga", 0.6503, 0.0046, 0.9759], ["O", 0.0708, 0.9346, 0.3748], ["Ga", 0.3237, 0.5761, 0.0668], ["Zn", 0.9021, 0.2968, 0.3196], ["Ga", 0.4246, 0.1618, 0.7091], ["O", 0.082, 0.7785, 0.1815], ["O", 0.1382, 0.1524, 0.1581], ["O", 0.2723, 0.772, 0.4148], ["O", 0.493, 0.4076, 0.5749], ["Ga", 0.3665, 0.876, 0.3468], ["O", 0.4537, 0.5202, 0.1284], ["O", 0.8408, 0.7681, 0.1058], ["Ga", 0.6295, 0.3808, 0.6538], ["O", 0.9697, 0.2326, 0.946], ["O", 0.5754, 0.245, 0.7294], ["O", 0.0755, 0.2667, 0.6641], ["O", 0.9487, 0.989, 0.1831], ["O", 0.9894, 0.4947, 0.5648], ["Zn", 0.7796, 0.4255, 0.8827], ["O", 0.2926, 0.547, 0.9151], ["O", 0.2444, 0.828, 0.7724], ["O", 0.4072, 0.8102, 0.6237], ["Ga", 0.3471, 0.3458, 0.5903], ["O", 0.7248, 0.8952, 0.8952], ["O", 0.2058, 0.5628, 0.1695], ["Ga", 0.7076, 0.1615, 0.6874], ["O", 0.1866, 0.1617, 0.404], ["Zn", 0.9304, 0.322, 0.6712], ["O", 0.2755, 0.9277, 0.2297], ["O", 0.593, 0.6833, 0.9841], ["Ga", 0.038, 0.5054, 0.8371], ["Zn", 0.1451, 0.1894, 0.793], ["O", 0.3741, 0.1937, 0.5597], ["O", 0.6425, 0.8339, 0.4942], ["O", 0.7703, 0.3, 0.6401]]}, "structure_after_r2scan": {"lattice_angstrom": [[11.413, 0.252, -0.138], [0.252, 12.186, 0.113], [-0.138, 0.113, 11.906]], "sites_fractional": [["Zn", 0.6537, 0.6092, 0.8096], ["O", 0.0628, 0.0508, 0.8389], ["Ga", 0.499, 0.5036, 0.4464], ["Zn", 0.0743, 0.0823, 0.3093], ["O", 0.9497, 0.5606, 0.2331], ["O", 0.707, 0.6387, 0.2772], ["Ga", 0.1499, 0.5028, 0.6119], ["O", 0.0691, 0.3649, 0.1423], ["O", 0.4949, 0.8257, 0.2767], ["O", 0.8899, 0.7609, 0.36], ["Zn", 0.8466, 0.5424, 0.635], ["Zn", 0.0906, 0.7691, 0.3637], ["Ga", 0.2427, 0.0479, 0.1283], ["O", 0.374, 0.0984, 0.0674], ["O", 0.0041, 0.5498, 0.983], ["O", 0.4233, 0.9077, 0.8803], ["Ga", 0.7098, 0.7793, 0.0008], ["Ga", 0.8522, 0.683, 0.2355], ["O", 0.2395, 0.9857, 0.5897], ["O", 0.1896, 0.2779, 0.9259], ["Zn", 0.1807, 0.3024, 0.2687], ["Zn", 0.5875, 0.5332, 0.0344], ["Ga", 0.9897, 0.4954, 0.3966], ["O", 0.6309, 0.7479, 0.7231], ["Zn", 0.9579, 0.6992, 0.9321], ["Zn", 0.4607, 0.8008, 0.997], ["Ga", 0.2208, 0.8242, 0.1312], ["O", 0.9838, 0.0624, 0.6018], ["O", 0.5885, 0.4354, 0.3379], ["O", 0.4182, 0.3494, 0.9569], ["Ga", 0.2878, 0.3868, 0.8656], ["Ga", 0.5477, 0.7461, 0.592], ["O", 0.0999, 0.6059, 0.4105], ["O", 0.0985, 0.8051, 0.5727], ["Ga", 0.8021, 0.7945, 0.4923], ["O", 0.0568, 0.3519, 0.3719], ["O", 0.6935, 0.0863, 0.5614], ["O", 0.4799, 0.0122, 0.6736], ["O", 0.9132, 0.1345, 0.3552], ["Ga", 0.3548, 0.9207, 0.7257], ["O", 0.2443, 0.6197, 0.6396], ["O", 0.7726, 0.0707, 0.0415], ["O", 0.2299, 0.4024, 0.5271], ["O", 0.3589, 0.3114, 0.7435], ["O", 0.632, 0.4744, 0.8869], ["Zn", 0.2357, 0.6668, 0.8041], ["Ga", 0.9702, 0.8683, 0.1025], ["Zn", 0.5647, 0.9921, 0.5318], ["O", 0.2002, 0.9419, 0.0301], ["O", 0.3313, 0.3145, 0.2165], ["Zn", 0.9014, 0.9261, 0.3358], ["Ga", 0.0853, 0.9598, 0.5393], ["Ga", 0.2593, 0.751, 0.5646], ["O", 0.7227, 0.4602, 0.1268], ["Ga", 0.3087, 0.0836, 0.4915], ["Ga", 0.8332, 0.1674, 0.9408], ["Zn", 0.1378, 0.9104, 0.8825], ["O", 0.3118, 0.0943, 0.799], ["O", 0.8126, 0.1067, 0.796], ["Zn", 0.5546, 0.296, 0.8892], ["O", 0.6864, 0.5235, 0.6623], ["Zn", 0.8429, 0.0788, 0.4905], ["O", 0.8717, 0.9214, 0.4965], ["O", 0.5504, 0.2921, 0.1607], ["O", 0.8385, 0.4351, 0.3801], ["Ga", 0.7651, 0.8117, 0.7752], ["Ga", 0.4554, 0.4066, 0.2355], ["O", 0.5449, 0.1131, 0.908], ["O", 0.5301, 0.6421, 0.4836], ["O", 0.8176, 0.2414, 0.1855], ["Ga", 0.0839, 0.2588, 0.0382], ["Ga", 0.8185, 0.0909, 0.2008], ["O", 0.7306, 0.9985, 0.2841], ["Ga", 0.0547, 0.5127, 0.1271], ["Ga", 0.6945, 0.3125, 0.1113], ["O", 0.3286, 0.7335, 0.067], ["O", 0.7172, 0.282, 0.9562], ["O", 0.9024, 0.4509, 0.785], ["O", 0.0065, 0.8402, 0.96], ["O", 0.0463, 0.6587, 0.7855], ["Zn", 0.1223, 0.2695, 0.5084], ["Zn", 0.2339, 0.5684, 0.3284], ["O", 0.7963, 0.6937, 0.8787], ["Zn", 0.4013, 0.2528, 0.084], ["O", 0.4246, 0.9956, 0.4274], ["Ga", 0.9943, 0.7563, 0.6735], ["Ga", 0.7232, 0.4867, 0.2802], ["O", 0.8585, 0.7012, 0.6084], ["Zn", 0.605, 0.9262, 0.2268], ["Zn", 0.5874, 0.7181, 0.3531], ["O", 0.5957, 0.8981, 0.0676], ["O", 0.3746, 0.4927, 0.3521], ["Ga", 0.9441, 0.0231, 0.7442], ["O", 0.1587, 0.4486, 0.7635], ["O", 0.9043, 0.8734, 0.7345], ["Ga", 0.3994, 0.0488, 0.9261], ["Ga", 0.6461, 0.0076, 0.969], ["O", 0.0792, 0.9377, 0.3868], ["Ga", 0.3179, 0.5805, 0.0631], ["Zn", 0.9029, 0.2924, 0.3205], ["Ga", 0.4325, 0.1577, 0.7134], ["O", 0.0816, 0.7836, 0.1912], ["O", 0.1323, 0.1547, 0.1601], ["O", 0.275, 0.7673, 0.4096], ["O", 0.5005, 0.4084, 0.5673], ["Ga", 0.3662, 0.8782, 0.3516], ["O", 0.4537, 0.5214, 0.1267], ["O", 0.8345, 0.7753, 0.1099], ["Ga", 0.6383, 0.3848, 0.6522], ["O", 0.9534, 0.2536, 0.9491], ["O", 0.5811, 0.2492, 0.7275], ["O", 0.0829, 0.2535, 0.6612], ["O", 0.9496, 0.99, 0.1871], ["O", 0.991, 0.4846, 0.5665], ["Zn", 0.7909, 0.4137, 0.8936], ["O", 0.2802, 0.5485, 0.9149], ["O", 0.2303, 0.8264, 0.7778], ["O", 0.4001, 0.8014, 0.6237], ["Ga", 0.36, 0.3423, 0.5933], ["O", 0.7213, 0.8971, 0.8931], ["O", 0.1996, 0.5636, 0.165], ["Ga", 0.7142, 0.1675, 0.6834], ["O", 0.1918, 0.1582, 0.4065], ["Zn", 0.9425, 0.3317, 0.6742], ["O", 0.2731, 0.9329, 0.2331], ["O", 0.587, 0.6884, 0.9839], ["Ga", 0.0386, 0.5085, 0.8401], ["Zn", 0.153, 0.1794, 0.7942], ["O", 0.386, 0.1948, 0.5621], ["O", 0.6401, 0.8289, 0.4938], ["O", 0.779, 0.3, 0.639]]}, "run_times": ["r²SCAN and HSE06 on the channel's crystal in our DFT code (8 atoms): 26 s on 16 vCPUs (Intel Xeon).", "melt, quench and vibrations of the glass with PET-MAD, 6 runs (131 atoms): 2,308 to 2,856 s each on 4 vCPUs (AMD EPYC).", "r²SCAN relaxation of the glass in our DFT code, 6 runs (131 atoms): 234 to 1,365 s each on 16 vCPUs (AMD EPYC, Intel Xeon).", "levels of the glass in our DFT code, once with HSE06 and twice with dielectric-dependent PBE0, 6 runs (131 atoms): 646 to 1,236 s each on 16 vCPUs (Intel Xeon).", "melt and quench of the insulator on the channel with PET-MAD, 10 runs (242 atoms): 723 to 1,331 s each on 16 vCPUs (AMD EPYC, Intel Xeon).", "r²SCAN relaxation of the stack in our DFT code, 10 runs (242 atoms): 180 to 331 s each on 16 vCPUs (AMD EPYC, Intel Xeon)."]}